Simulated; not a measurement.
{"formula": "NbPt6Ag", "space_group": "P4/mmm", "property": "optical response and colour of a metal", "method": {"name": "r²SCAN", "program": "dft", "known_error": "In our tests on 21 metals, its reflectance near 633 nm missed the measured one by 4 percentage points in the median, but by 19 to 28 in copper, TiN and AuAl₂, and in an earlier test by 38 in VN."}, "notes": ["The spectrum is that of independent particles, without local fields or spin–orbit coupling. The free electrons' damping isn't calculated, but taken as 0.1 eV. The transitions between bands are smeared by 0.1 eV, and their lifetimes, which would smooth peaks and dips, are left out.", "A reflectance is a flat surface's at normal incidence, and the colour is that of its mirror reflection in daylight. They and ε are means over polarisations. The film is free-standing and has that mean ε, and the sunlight is AM1.5G. The sphere is far smaller than the wavelength, and a value for a range is a mean over photon energy.", "The lowest plasmon is taken as the first energy at which ε₁ rises through zero with an ε₂ under 2, or under 5 if that zero is sharp."], "values": {"unscreened_plasma_energy_of_free_electrons_eV": 4.6, "least_unscreened_plasma_energy_over_polarisations_eV": 3.96, "polarisation_of_plasmon_and_onset": "across c", "lowest_plasmon_eV": null, "interband_onset_eV": null, "reflectance_percent": {"450 nm": 68, "550 nm": 67, "633 nm": 67, "650 nm": 66}, "permittivity_at_633_nm": {"ε1": 3.2, "ε2": 50}, "interband_ε2": {"0.5 eV": 30, "0.75 eV": 40, "1 eV": 54, "1.25 eV": 46, "1.5 eV": 39, "2 eV": 49, "3 eV": 19, "5 eV": 6.3}, "colour_CIELAB": {"L*": 86, "a*": 0, "b*": 0, "C*": 1}, "sunlight_absorbed_by_an_opaque_piece_percent": 35, "daylight_through_a_10_nm_film_percent": 9, "width_of_hyperbolic_range_eV": 0.0, "absorption_of_a_small_sphere_in_water_um2_per_um3": {"400 to 700 nm": 8.3, "700 to 1350 nm": 2.9}, "mean_interband_ε2_from_800_to_2500_nm": 43}, "structure": {"cell": {"a": 3.985, "c": 7.868}, "sites": [["Nb", "1a", 0, 0, 0], ["Pt", "1c", 0.5, 0.5, 0], ["Pt", "1d", 0.5, 0.5, 0.5], ["Pt", "4i", 0, 0.5, 0.2419], ["Ag", "1b", 0, 0, 0.5]], "relaxed_in": "r²SCAN", "starting_structure": "a calculated one from the Alexandria database"}, "ground_state": {"method": "r²SCAN", "program": "dft", "energy_above_hull_meV_per_atom": 0, "magnetic_order": "none"}, "notes_on_the_results": {"notes": ["The free electrons' plasma energy is 4.60 eV (4.9 across c and 4.0 along c). The plasmon is given for light polarised across c, where the crystal conducts best. That polarisation's ε₁ first rises through zero at 0.71 eV, but with an ε₂ of 41 that is too damped to count as a plasmon. That polarisation has no plasmon up to 24 eV.", "Up to 8 eV, the mean ε₂ of the transitions between bands has local peaks of 54 at 1.0 eV and 50 at 2.0 eV. For light polarised across c, the ε₂ of the transitions between bands is already over 1 at 0.3 eV, the lowest energy that is looked at, so no onset is given.", "At 633 nm, by axis, ε is −4.9 + 46i across c and 19 + 58i along c.", "The absorption of a small sphere of it in water has no strong, clear peak between 0.5 and 5 eV, but rises to 83 μm² per μm³ by 5 eV. The sphere's plasmon needs ε₁ near −3.5 and a small ε₂.", "From 7.62 eV to 7.92 eV, ε₁ is negative for one polarisation and positive for another, and that is the widest of several such stretches. But to count as hyperbolic it has to be larger in size than ε₂ in both, and no such range is 0.05 eV wide. Within that stretch it comes nearest at 7.80 eV, where ε is 0.14 + 4.2i across c and −0.14 + 4.0i along c."]}, "run_times": {"this_property": ["r²SCAN single point with independent-particle optics (8 atoms, 486 k-points, 145 bands, k·p interpolation between the k-points): 1.9 min on 4 vCPUs (AMD EPYC)."]}}